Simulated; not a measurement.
{"series": "on α-cristobalite SiO₂(101) with 4.9 single silanols per nm²: first a precursor of Mo binds at O–H and loses Cl as HCl; and in this step H₂O replaces the grafted group's Cl with OH, releasing HCl, helped by one H₂O from the gas, which passes the proton on", "what_changes": "the rest of the precursor", "about": "These values are gathered from the members' own records, and the series may have further members that aren't given here. A pair of members is compared in the methods that have both. The methods disagree on it if two put it in opposite orders, each by more than any stated margin, and it's otherwise too close to tell if one is within that margin. Signs are counted likewise. A percentage is null where the mean size is within the margin. Agreement between methods doesn't show that they're right.", "quantities": [{"quantity": "the largest rise on the whole way from the reactants to the products, any desorption included, in eV", "methods_and_checks": ["Plane-wave PAW DFT on slabs in the DFT code, with no zero-point terms. A learned potential proposed the structures, r²SCAN+rVV10 converged them, and any other method is a single point on those. This sort of step missed our check against measurements. Against 4 measured apparent activation energies, of silanes with silica's OH and of water with Al–CH₃, with zero-point terms added, r²SCAN+rVV10 was off by 0.27 eV on average (31% of their mean size), and too low in 2. On the same structures the error was 0.26 eV (30%) in HSE06-D3(BJ), 0.28 eV (33%) in rev-vdW-DF2, 0.48 eV (56%) in RPBE. Of 5 differences over 0.3 eV between those cases, r²SCAN+rVV10 had the right sign in 3, and was off by 0.45 eV (55%) on average. One reference was measured in supercritical CO₂, and one is our slope through two measured rates. No barrier of a metal precursor, or on a nitride, was checked. As a rough test of energies, one molecule's ligand exchanges in r²SCAN+rVV10 released this share of a whole cycle's measured heat, which includes the film's condensation: 72% for Al₂O₃. RPBE has no dispersion term, so can put a state that dispersion binds, as it does a large adsorbed molecule, far too high. The methods' agreement is therefore also counted without it. A value “on a cluster” is a hybrid's on the slab, corrected to the named method on a cluster that is cut from it, and so isn't independent of that hybrid's."], "members": [{"member": "MoCl₅", "note": "Its own record lists a doubt. Its barrier is out of a deeper well, in which a bond has already changed.", "r²SCAN+rVV10": 1.79, "CCSD(T) on a cluster": 1.54, "HSE06-D3(BJ)": 1.66, "rev-vdW-DF2": 1.59, "RPBE": 0.84, "ωB97M-V on a cluster": 1.6}, {"member": "MoOCl₄", "note": "No saddle was found. Its own record lists a doubt.", "r²SCAN+rVV10": 1.82, "HSE06-D3(BJ)": 1.69, "rev-vdW-DF2": 1.64, "RPBE": 0.74, "ωB97M-V": 1.57}], "agreement": {"margin": 0.03, "all methods but CCSD(T) on a cluster and RPBE and ωB97M-V on a cluster": {"on_each_member's_sign": {"agree": 2, "disagree": 0}, "on_each_pair's_order": {"agree": 0, "disagree": 0, "too_close_to_tell": 1}}, "all methods": {"on_each_member's_sign": {"agree": 2, "disagree": 0}, "on_each_pair's_order": {"agree": 0, "disagree": 1}}, "HSE06-D3(BJ) against r²SCAN+rVV10": {"on_each_member's_sign": {"agree": 2, "disagree": 0}, "on_each_pair's_order": {"agree": 0, "disagree": 0, "too_close_to_tell": 1}, "mean_difference": -0.13, "mean_absolute_difference_as_percent_of_the_mean_size": 7.2, "mean_absolute_difference_in_changes_between_members_as_percent_of_their_mean_size": 0.0}, "rev-vdW-DF2 against r²SCAN+rVV10": {"on_each_member's_sign": {"agree": 2, "disagree": 0}, "on_each_pair's_order": {"agree": 0, "disagree": 0, "too_close_to_tell": 1}, "mean_difference": -0.19, "mean_absolute_difference_as_percent_of_the_mean_size": 10.5, "mean_absolute_difference_in_changes_between_members_as_percent_of_their_mean_size": 66.7}, "RPBE against r²SCAN+rVV10": {"on_each_member's_sign": {"agree": 2, "disagree": 0}, "on_each_pair's_order": {"agree": 0, "disagree": 0, "too_close_to_tell": 1}, "mean_difference": -1.02, "mean_absolute_difference_as_percent_of_the_mean_size": 56.2, "mean_absolute_difference_in_changes_between_members_as_percent_of_their_mean_size": 433.3}}}, {"quantity": "the adsorption energy, in eV", "methods_and_checks": ["Plane-wave PAW DFT on slabs in the DFT code, with no zero-point terms. A learned potential proposed the structures, r²SCAN+rVV10 converged them, and any other method is a single point on those. This sort of step missed our check against measurements. Against 4 measured apparent activation energies, of silanes with silica's OH and of water with Al–CH₃, with zero-point terms added, r²SCAN+rVV10 was off by 0.27 eV on average (31% of their mean size), and too low in 2. On the same structures the error was 0.26 eV (30%) in HSE06-D3(BJ), 0.28 eV (33%) in rev-vdW-DF2, 0.48 eV (56%) in RPBE. Of 5 differences over 0.3 eV between those cases, r²SCAN+rVV10 had the right sign in 3, and was off by 0.45 eV (55%) on average. One reference was measured in supercritical CO₂, and one is our slope through two measured rates. No barrier of a metal precursor, or on a nitride, was checked. As a rough test of energies, one molecule's ligand exchanges in r²SCAN+rVV10 released this share of a whole cycle's measured heat, which includes the film's condensation: 72% for Al₂O₃. RPBE has no dispersion term, so can put a state that dispersion binds, as it does a large adsorbed molecule, far too high. The methods' agreement is therefore also counted without it. A value “on a cluster” is a hybrid's on the slab, corrected to the named method on a cluster that is cut from it, and so isn't independent of that hybrid's."], "members": [{"member": "MoCl₅", "note": "Its own record lists a doubt. Its barrier is out of a deeper well, in which a bond has already changed.", "r²SCAN+rVV10": -1.52, "CCSD(T) on a cluster": -1.37, "HSE06-D3(BJ)": -1.34, "rev-vdW-DF2": -1.31, "RPBE": -0.55, "ωB97M-V on a cluster": -1.41}, {"member": "MoOCl₄", "note": "Its own record lists a doubt.", "r²SCAN+rVV10": -1.55, "HSE06-D3(BJ)": -1.38, "rev-vdW-DF2": -1.42, "RPBE": -0.67, "ωB97M-V": -1.31}], "agreement": {"margin": 0.03, "all methods but CCSD(T) on a cluster and RPBE and ωB97M-V on a cluster": {"on_each_member's_sign": {"agree": 2, "disagree": 0}, "on_each_pair's_order": {"agree": 0, "disagree": 0, "too_close_to_tell": 1}}, "all methods": {"on_each_member's_sign": {"agree": 2, "disagree": 0}, "on_each_pair's_order": {"agree": 0, "disagree": 0, "too_close_to_tell": 1}}, "HSE06-D3(BJ) against r²SCAN+rVV10": {"on_each_member's_sign": {"agree": 2, "disagree": 0}, "on_each_pair's_order": {"agree": 0, "disagree": 0, "too_close_to_tell": 1}, "mean_difference": 0.175, "mean_absolute_difference_as_percent_of_the_mean_size": 11.4, "mean_absolute_difference_in_changes_between_members_as_percent_of_their_mean_size": 33.3}, "rev-vdW-DF2 against r²SCAN+rVV10": {"on_each_member's_sign": {"agree": 2, "disagree": 0}, "on_each_pair's_order": {"agree": 0, "disagree": 0, "too_close_to_tell": 1}, "mean_difference": 0.17, "mean_absolute_difference_as_percent_of_the_mean_size": 11.1, "mean_absolute_difference_in_changes_between_members_as_percent_of_their_mean_size": 266.7}, "RPBE against r²SCAN+rVV10": {"on_each_member's_sign": {"agree": 2, "disagree": 0}, "on_each_pair's_order": {"agree": 0, "disagree": 0, "too_close_to_tell": 1}, "mean_difference": 0.925, "mean_absolute_difference_as_percent_of_the_mean_size": 60.3, "mean_absolute_difference_in_changes_between_members_as_percent_of_their_mean_size": 300.0}}}, {"quantity": "the reaction energy, in eV", "methods_and_checks": ["Plane-wave PAW DFT on slabs in the DFT code, with no zero-point terms. A learned potential proposed the structures, r²SCAN+rVV10 converged them, and any other method is a single point on those. This sort of step missed our check against measurements. Against 4 measured apparent activation energies, of silanes with silica's OH and of water with Al–CH₃, with zero-point terms added, r²SCAN+rVV10 was off by 0.27 eV on average (31% of their mean size), and too low in 2. On the same structures the error was 0.26 eV (30%) in HSE06-D3(BJ), 0.28 eV (33%) in rev-vdW-DF2, 0.48 eV (56%) in RPBE. Of 5 differences over 0.3 eV between those cases, r²SCAN+rVV10 had the right sign in 3, and was off by 0.45 eV (55%) on average. One reference was measured in supercritical CO₂, and one is our slope through two measured rates. No barrier of a metal precursor, or on a nitride, was checked. As a rough test of energies, one molecule's ligand exchanges in r²SCAN+rVV10 released this share of a whole cycle's measured heat, which includes the film's condensation: 72% for Al₂O₃. RPBE has no dispersion term, so can put a state that dispersion binds, as it does a large adsorbed molecule, far too high. The methods' agreement is therefore also counted without it. A value “on a cluster” is a hybrid's on the slab, corrected to the named method on a cluster that is cut from it, and so isn't independent of that hybrid's."], "members": [{"member": "MoCl₅", "note": "Its own record lists a doubt. In RPBE another of its products lies lower. Its barrier is out of a deeper well, in which a bond has already changed.", "r²SCAN+rVV10": -0.02, "HSE06-D3(BJ)": 0.06, "rev-vdW-DF2": 0.03, "RPBE": 0.14}, {"member": "MoOCl₄", "note": "Its own record lists a doubt.", "r²SCAN+rVV10": -0.12, "HSE06-D3(BJ)": -0.04, "rev-vdW-DF2": -0.11, "RPBE": -0.01, "ωB97M-V": -0.15}], "agreement": {"margin": 0.03, "all methods but RPBE": {"on_each_member's_sign": {"agree": 1, "disagree": 0, "too_close_to_tell": 1}, "on_each_pair's_order": {"agree": 1, "disagree": 0}}, "all methods": {"on_each_member's_sign": {"agree": 0, "disagree": 0, "too_close_to_tell": 2}, "on_each_pair's_order": {"agree": 1, "disagree": 0}}, "HSE06-D3(BJ) against r²SCAN+rVV10": {"on_each_member's_sign": {"agree": 1, "disagree": 0, "too_close_to_tell": 1}, "on_each_pair's_order": {"agree": 1, "disagree": 0}, "mean_difference": 0.08, "mean_absolute_difference_as_percent_of_the_mean_size": 114.3, "mean_absolute_difference_in_changes_between_members_as_percent_of_their_mean_size": 0.0}, "rev-vdW-DF2 against r²SCAN+rVV10": {"on_each_member's_sign": {"agree": 1, "disagree": 0, "too_close_to_tell": 1}, "on_each_pair's_order": {"agree": 1, "disagree": 0}, "mean_difference": 0.03, "mean_absolute_difference_as_percent_of_the_mean_size": 42.9, "mean_absolute_difference_in_changes_between_members_as_percent_of_their_mean_size": 40.0}, "RPBE against r²SCAN+rVV10": {"on_each_member's_sign": {"agree": 0, "disagree": 0, "too_close_to_tell": 2}, "on_each_pair's_order": {"agree": 1, "disagree": 0}, "mean_difference": 0.135, "mean_absolute_difference_as_percent_of_the_mean_size": 192.9, "mean_absolute_difference_in_changes_between_members_as_percent_of_their_mean_size": 50.0}}}]}